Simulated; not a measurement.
{"formula": "V1.25Mn0.75O5", "space_group": "Pmmn", "property": "random alloy", "of": {"alloy": "(V1-xMnx)2O5", "x": 0.375}, "method": {"name": "r²SCAN+rVV10 on a special quasirandom cell of 56 atoms, at 0 K and without the entropy of mixing; the gap is HSE06's without spin–orbit coupling, from that cell's highest filled level to its lowest empty one", "program": "The DFT code, and icet 4.0 for the arrangement", "known_error": "In our tests on 44 magnetic insulators of 3d metals, HSE06 missed the measured gap, mostly an edge of absorption, by 0.7 eV on average, and was usually too wide."}, "notes": ["The gap is that of one small arrangement, whose outermost levels may lie on a few atoms, so it can differ in a larger cell.", "Without a U, r²SCAN's gap in a compound with moments on an open d shell can be several times too narrow, or missing.", "HSE06 can hold up the moments of an open d shell, and open a false gap in a compound that is really a metal, or make a real gap far too wide.", "r²SCAN+rVV10 can choose the wrong magnetic order for an end member, or give one to a crystal that really has none.", "The V₂O₅ on the hull lies 13 meV per atom below a measured form, which is in space group Pmmn (COD 2020756)."], "structure": {"origin_choice": 2, "cell": {"a": 3.605, "b": 11.129, "c": 4.298}, "sites": [[{"V": 0.625, "Mn": 0.375}, "4e", 0.25, 0.0989, 0.1115], ["O", "2a", 0.25, 0.25, 0.9941], ["O", "4e", 0.25, 0.1022, 0.478], ["O", "4e", 0.25, 0.5685, 0.9841]], "relaxed_in": "r²SCAN+rVV10", "starting_structure": "one between the relaxed V2O5 and Mn2O5, both begun in the structure of V2O5, which is a measured one from the Crystallography Open Database"}, "values": {"band_gap_eV": 2.37, "mixing_energy_meV_per_atom": 8.7, "interaction_parameter_eV_per_shared_site": 0.129, "formation_energy_eV_per_atom": -2.077, "net_spin_moment_μB_per_atom": 0.0, "mean_sizes_of_spin_moments_in_atomic_spheres_μB": {"Mn": 1.48}, "density_g_per_cm3": 3.56, "volume_Å3_per_atom": 12.32, "volume_above_vegards_law_percent": 0.1}, "ground_state": {"method": "r²SCAN+rVV10", "program": "dft", "energy_above_hull_meV_per_atom": 162}, "notes_on_the_results": {"notes": ["By a learned potential, Mn2O5 would distort in this structure and gain 15 meV per atom. Its energy and volume leave that out, while the alloy's cell was free to distort, so the mixing energy may be too low, and the departure from Vegard's law may be the distortion's.", "Among measured and predicted phases the hull is of V2O5 (P4/n), MnO2 (P4_2/mnm) and solid O2 (C2/m), and lies 153 meV per atom below the end members in this structure, from which the mixing energy is taken.", "The cell's spins were started in the antiferromagnetic order that was found for Mn2O5. No other start was tried, so a lower state may exist, and a real alloy's spins may be disordered. The mixing energy is taken from each end member's own lowest state, which for V2O5 has no moments.", "The search for the arrangement kept half of the Mn atoms on the sites of each direction of spin, as a random alloy has them on average. The cell is partly ordered, since its pairs' correlations miss a random alloy's by up to 0.94, so its mixing energy may differ from a random alloy's.", "The structure is the supercell's average, in V2O5's symmetry, and the atoms lie up to 0.18 Å from its sites. A learned potential took the relaxation's first steps, and DFT finished it.", "The formation energy is relative to antiferromagnetic δ-Mn (lower in r²SCAN+rVV10 than its usual form), bcc V and O₂ molecules."]}, "run_times": {"this_property": ["r²SCAN+rVV10 single point (14 atoms, 60 k-points, spin-polarised): 15 s on 4 vCPUs (Intel Xeon).", "r²SCAN+rVV10 single point (56 atoms, 75 k-points, spin-polarised): 3.0 min on 16 vCPUs (Intel Xeon).", "r²SCAN+rVV10 relaxation, 3 runs: from 7 s (14 atoms, 224 k-points, 2 steps) to 2.8 min (56 atoms, 32 k-points, spin-polarised, 7 steps) on 16 vCPUs, summing to 3.0 min.", "r²SCAN+rVV10 relaxation (14 atoms, 48 k-points, 2 steps): 8 s on 4 vCPUs (Intel Xeon).", "r²SCAN+rVV10 single point with band energies, 3 runs: from 4 s (14 atoms, 48 k-points, bands at 97 k-points) to 24 min (56 atoms, 75 k-points, bands at 156 k-points, spin-polarised) on 16 vCPUs, summing to 31 min.", "r²SCAN+rVV10 single point with band energies, 2 runs (14 atoms, 48 k-points): 9 s (bands at 8 k-points) and 10 s (bands at 31 k-points) on 4 vCPUs.", "The learned potential PET-OMat, first guess at the structure, which DFT may not use (14 atoms): 13 s on 4 vCPUs (AMD EPYC).", "r²SCAN+rVV10 single point, 16 runs (14 atoms): from 8 s (100 k-points, light settings) to 25 s (120 k-points, spin-polarised, light settings) on 4 vCPUs (AMD EPYC), summing to 4.2 min.", "r²SCAN+rVV10 single point, 22 runs (spin-polarised, light settings): from 4 s (14 atoms, 150 k-points) to 14 s (28 atoms, 60 k-points) on 16 vCPUs (AMD EPYC), summing to 3.3 min.", "r²SCAN+rVV10 relaxation, 16 runs: from 8 s (14 atoms, 100 k-points, spin-polarised, 2 steps) to 37 s (14 atoms, 270 k-points, spin-polarised, 13 steps) on 16 vCPUs (AMD EPYC), summing to 5.4 min.", "r²SCAN+rVV10 single point with band energies, 3 runs (14 atoms, 240 k-points, spin-polarised): from 12 s (bands at 36 k-points) to 19 s (bands at 213 k-points) on 16 vCPUs (AMD EPYC), summing to 43 s.", "The learned potential PET-OMat, relaxations of the shaken end members, with the choice of their supercell (56 atoms): 4.3 min on 4 vCPUs (AMD EPYC).", "icet and the learned potential PET-OMat, search for a special quasirandom structure, and its relaxation to start DFT from, 2 runs (56 atoms): 96 s to 2.1 min each on 4 vCPUs.", "r²SCAN+rVV10 relaxation, unconverged (56 atoms, 32 k-points, spin-polarised, 6 steps): 8.8 min on 16 vCPUs (Intel Xeon).", "HSE06 single point with band energies (56 atoms, 12 k-points, bands at 2 k-points, spin-polarised): 10 min on 32 vCPUs (Intel Xeon).", "Together these used 21 vCPU-hours.", "Its runs, timed or not, include those on its pure end members."]}}